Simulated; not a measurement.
{"formula": "CuHg2AlTe4", "space_group": "Pmn2_1", "property": "lattice thermal conductivity", "of": {"temperature_K": 600}, "method": {"name": "the phonons' Boltzmann equation with three-phonon, four-phonon and isotope scattering, and wave-like tunnelling between branches, on forces from r²SCAN+rVV10", "program": "The DFT code, phono3py 4.13 and FourPhonon 1.3, with our own scripts for the force constants", "known_error": "In our tests near 300 K, some in PBEsol, crystals that were too anharmonic for this method or had imaginary modes came out at 0.3 to 4 times the measured value."}, "notes": ["The crystal is taken as perfectly ordered, and any mixing of its elements on one kind of site, as in a solid solution, would usually lower the conductivity, and greatly if their masses differ widely.", "An element's sites are numbered in the order in which the structure lists them.", "Wavevectors q are in the reciprocal axes of the conventional cell.", "The values leave out spin–orbit coupling.", "The remaining notes are on the crystal's structure and ground state.", "The ground state's two gaps alone don't show whether spin–orbit coupling has inverted the bands.", "r²SCAN+rVV10 puts Cu's and Ag's filled d levels too high, so such a compound's gap is typically 0.6 to 1.1 eV too narrow, and can close.", "With spin–orbit coupling a gap in r²SCAN+rVV10 is usually too narrow, unless the bands are inverted, so it needn't be nearer the real one than the gap without."], "caution": "Some of these results are doubtful; see the notes after them.", "values": {"conductivity_W_per_m_K": null}, "structure": {"cell": {"a": 8.758, "b": 7.67, "c": 7.291}, "sites": [["Cu", "2a", 0, 0.1577, 0], ["Hg", "4b", 0.2475, 0.3282, 0.4918], ["Al", "2a", 0, 0.8324, 0.4999], ["Te", "2a", 0, 0.1446, 0.6475], ["Te", "2a", 0, 0.8524, 0.1398], ["Te", "4b", 0.244, 0.3191, 0.1053]], "relaxed_in": "r²SCAN+rVV10", "starting_structure": "a calculated one from the Alexandria database"}, "ground_state": {"method": "r²SCAN+rVV10", "program": "dft", "energy_above_hull_meV_per_atom": 7, "magnetic_order": "none"}, "notes_on_the_results": {"notes": ["The conductivity isn't settled, since in displacements as large as thermal motion's at 600 K the cubic forces are 33.5% of the harmonic ones, and we trust force constants of the lattice at rest only up to 30%. The fitted force constants give no imaginary phonon.", "Its phonons' widths are on average 10.7% of their frequencies, where we trust this perturbation theory only up to 8%. Without four-phonon scattering, whose calculated rates are unsure once they are so high, the mean width would be 5.9%. The solution itself came to 0.49 W/(m K), as a mean over directions. That and the figures below may be far off, and count as no values. In our tests, crystals that were too anharmonic mostly came out at 0.4 to 0.9 times their measured conductivities, but CuI at 4 times. The force constants were fitted to the forces in 86 randomly displaced supercells, with Born charges found by perturbation theory with r²SCAN.", "By direction, the solution came to 0.62 W/(m K) along a, 0.38 along b and 0.47 along c.", "The heat capacity is 1.34 MJ/(m³ K). In displacements as large as classical thermal motion's, the cubic forces are 34% of the harmonic ones. The strongest bonds set that figure, which says little of a loosely held atom. Over all the modes, most of which carry little heat, the phonons' widths are on average 10.7% of their frequencies, and would be 5.9% without four-phonon scattering. Four-phonon collisions make 40% of the scattering of those that carry the heat.", "Half of the heat is carried by phonons below 19 cm⁻¹, and nine tenths below 76, in a spectrum that reaches 315 and whose widest gap runs from 169 to 284. Half is carried by free paths of over 13 nm, in modes that hold 0.39% of the heat capacity. Half is carried by phonons that are faster than 1.4 km/s, and half by those that live longer than 9.6 ps. These medians follow whichever modes still carry the heat, so more scattering can raise them.", "By frequency, in steps of 10 cm⁻¹ from zero, the shares of the heat are 22, 28, 15, 4, 7, 6, 4, 5 and 4%, with 5% above 90. By branch, counted from the lowest at each wavevector, the first 6 carry 25, 26, 5, 7, 2 and 2%, and the other 42 together 34%.", "These are the 8 modes with the largest shares of the heat on this mesh of 441 wavevectors, each with its number of equivalent wavevectors, its frequency, speed and lifetime, and their joint share: branch 2 at q = (0, 0, 1/9), ×2, 7 cm⁻¹, 1.4 km/s, 180 ps, 5.8%; branch 2 at q = (1/7, 0, 0), ×2, 8 cm⁻¹, 1.6 km/s, 98 ps, 4.4%; branch 1 at q = (1/7, 0, 0), ×2, 8 cm⁻¹, 1.5 km/s, 110 ps, 4.1%; branch 4 at q = (0, 1/7, 0), ×2, 20 cm⁻¹, 3.1 km/s, 18 ps, 3.9%; branch 1 at q = (0, 0, 1/9), ×2, 7 cm⁻¹, 1.3 km/s, 110 ps, 3.3%; branch 2 at q = (0, 1/7, 1/9), ×4, 14 cm⁻¹, 1.7 km/s, 29 ps, 2.9%; branch 1 at q = (1/7, 0, 1/9), ×4, 11 cm⁻¹, 1.5 km/s, 40 ps, 2.7%; branch 1 at q = (0, 1/7, 0), ×2, 9 cm⁻¹, 1.4 km/s, 61 ps, 2.7%. The modes nearest Γ also stand for the longer waves that the mesh misses, so their shares, and those of the lowest frequencies, depend on the mesh. The four-phonon rates are sampled at random, so the lifetime and share of a mode that is scattered mostly that way can be far off.", "It would be 67% higher without four-phonon scattering, the same with one isotope of each element, and the same by relaxation times, which treat every collision as resisting the flow. Tunnelling between modes gives 24% of it, or 0.12 W/(m K), which is left out of the shares of the heat above. Our own correction for the longest sound waves, which phono3py's mesh samples poorly, gives 14% of the conductivity. In grains of 100 nm, whose walls scatter every phonon, it is 0.39 W/(m K), or 80% as much. That includes 0.12 W/(m K) of tunnelling, which was calculated again with the walls' scattering added to the modes' widths. Of the heat in those grains, tunnelling aside, half is carried below 26 cm⁻¹ and nine tenths below 81, and the lowest three branches carry 43%. With tunnelling, the conductivity within such a grain is 0.51 W/(m K) along a, 0.31 along b and 0.36 along c. Tunnelling isn't calculated again for the mean values without four-phonon scattering and with one isotope of each element, but is held at 0.12 W/(m K).", "By the fitted force constants, the lowest optical mode at Γ is 19 cm⁻¹, moving the atoms mostly along a, with 74% of its kinetic energy on Hg and 26% on Te (14% on Te2 and 13% on Te1); and the lowest mode of the waves that double the cell, at q = (0, 1/2, 0), is 19 cm⁻¹, moving the atoms mostly along a, with 59% of its kinetic energy on Hg and 37% on Te (13% on Te1 and 12% on Te3). Under 40 cm⁻¹ the fit can be off by tens of cm⁻¹, and can hide a weak instability. A mode can be low because its atoms are heavy, so these shares needn't show which atom is held most loosely.", "At 600 K its phonons are strongly damped. Heat then also shifts their frequencies, which is left out, and can change the value by a third or more.", "A separate calculation of its harmonic spectrum, by frozen waves, found no imaginary mode at its own wavevectors."]}, "run_times": {"this_property": ["Drawing of randomly displaced supercells: 1 s on 4 vCPUs (Intel Xeon).", "r²SCAN+rVV10 single point, 43 runs: from 11 s (48 atoms, 6 k-points) to 66 s (80 atoms, 9 k-points) on 16 vCPUs, summing to 18 min.", "r²SCAN+rVV10 single point, 25 runs: from 33 s (48 atoms, 6 k-points) to 3.5 min (80 atoms, 4 k-points) on 4 vCPUs, summing to 31 min.", "r²SCAN+rVV10 single point, 22 runs: from 3 s (80 atoms, 4 k-points) to 4 s (80 atoms, 6 k-points) on one H100 GPU, summing to 77 s.", "r²SCAN DFPT permittivity and Born charges with their ground state (16 atoms, 96 k-points, further k-points of its own for the field's response): 2.9 min on 16 vCPUs (AMD EPYC).", "phono3py and FourPhonon, phonon Boltzmann transport with three-phonon scattering and randomly sampled four-phonon processes, after a fit of force constants to given forces (16 atoms, 441 three-phonon q-points): 3.6 min on 16 vCPUs (AMD EPYC).", "Together these used 8.6 vCPU-hours and 77 s of an H100."]}}